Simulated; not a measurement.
{"formula": "RbSrCrF6", "space_group": "Imma", "property": "magnetic ordering temperature, exchange couplings and magnons", "method": {"name": "r²SCAN+U (U = 1 eV on Cr) fit to collinear orders' energies, with a classical Monte Carlo", "program": "The DFT code and UppASD 6.0.2", "known_error": "On oxides and fluorides with a U it was mostly too low, and came within a quarter of the measured ordering temperature for 7 of 9 in our first test but only 1 of 11 in a second, where it gave 0.1 to 2 times the measured one, and it was far too high for a ferromagnetic iodide."}, "notes": ["These values belong to the calculated collinear order, which may well not be the real one, and another order would have others.", "The couplings are from the energies of collinear orders, with the relaxed crystal held. 13 runs were made, in cells of up to 36 atoms. The k-meshes have 18 to 27 points.", "The model leaves out anisotropy, which can hold a collinear order against a small gain.", "The Curie–Weiss temperature is much rougher than an ordering temperature, and can have the wrong sign where couplings compete.", "A coupling's neighbours are the number of such pairs that an atom of its first site has, on average.", "With the same couplings, quantum spins S would have mean-field and Curie–Weiss temperatures (S + 1)/S times as large as these classical ones.", "With a U the couplings and magnons may still be too strong. Classical spins order too low, which can hide that in the temperature.", "The remaining notes are on the crystal's structure and ground state.", "In our tests on five chlorides and bromides, the gap in r²SCAN with a U was up to 1.5 eV too narrow. We have tested no fluoride, whose gap may be several eV too narrow.", "r²SCAN+U can choose the wrong magnetic order, or give one to a crystal that really has none."], "caution": "Some of these results are doubtful; see the notes after them.", "values": {"curie_temperature_K": null, "mean_field_temperature_K": null, "curie_weiss_temperature_K": 4.5, "model_keeps_the_order": false, "magnon_bandwidth_meV": null, "mean_spins_with_what_they_induce_μB": {"Cr": 3.0}, "chief_couplings": [{"pair": "Cr–Cr", "distance_Å": 3.69, "neighbours": 2, "J_meV": 0.57}, {"pair": "Cr–Cr", "distance_Å": 6.44, "neighbours": 4, "J_meV": -0.01}, {"pair": "Cr–Cr", "distance_Å": 7.37, "neighbours": 2, "J_meV": 0.04}, {"pair": "Cr–Cr", "distance_Å": 7.42, "neighbours": 4, "J_meV": 0.0}]}, "structure": {"cell": {"a": 7.373, "b": 7.967, "c": 10.11}, "sites": [["Rb", "4e", 0, 0.25, 0.5949], ["Sr", "4a", 0, 0, 0], ["Cr", "4c", 0.25, 0.25, 0.25], ["F", "4e", 0, 0.25, 0.1876], ["F", "4e", 0, 0.25, 0.8756], ["F", "16j", 0.2136, 0.0821, 0.3798]], "relaxed_in": "r²SCAN+U (U = 1 eV on Cr)", "starting_structure": "a calculated one from the Alexandria database"}, "ground_state": {"method": "r²SCAN+U", "program": "dft", "energy_above_hull_meV_per_atom": 26, "magnetic_order": "ferromagnetic", "kind_of_order_is_decided_in_this_method": false}, "notes_on_the_results": {"notes": ["They are fitted to E = −Σ J e·e over pairs of unit vectors, so a positive J favours parallel spins. There are 5 couplings, out to 7.4 Å, which take in those of longer bonds. Of the couplings, 1 is too small to tell from none, and taken as none. The fit misses the energies by 0.00 meV per spin, where those energies span 1.2 meV per spin. One of the orders lies 0.07 meV per spin below the calculated order.", "All of one atom's couplings add up to: Cr +1.15 meV.", "Cooled in UppASD, the model ends in another collinear order, 0.07 meV per spin below this order. That gain is 10.2% of the cooled state's energy. In that state the Cr–Cr pairs at 6.44 Å that are parallel in this order have a mean cosine of −1.00, and the Cr–Cr pairs at 7.42 Å that are parallel in this order have a mean cosine of −1.00.", "In a classical Monte Carlo (UppASD) the cooled state orders at 1.6 K, against 5.0 K in mean field. Since that state isn't the collinear order that was calculated, neither of its temperatures is given as a value.", "The remaining notes are on the crystal's structure and ground state.", "The magnetic order is undecided, since the lowest states are too close to rank with confidence.", "The gap depends on the order: in r²SCAN+U and on the same k-points, another state, with opposed spins and no net moment, has a gap that is 0.06 eV wider."]}, "run_times": {"this_property": ["r²SCAN+U single point, 2 runs (18 atoms, 3×3×3 k-mesh, spin-polarised): 24 to 26 s each on 4 vCPUs (Intel Xeon).", "r²SCAN+U single point, 11 runs (36 atoms, spin-polarised): from 13 s to 26 s (both of those: 18 k-points) on 16 vCPUs (Intel Xeon), summing to 3.8 min.", "UppASD, classical Heisenberg Monte Carlo temperature scan with the model's ground state (2 spins and 12 couplings per cell, supercells of some thousands of spins): 16 s on 16 vCPUs (Intel Xeon).", "Together these used 68 vCPU-minutes."]}}